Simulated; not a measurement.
{"formula": "ScNbO4", "space_group": "Pnc2", "property": "band gap", "method": {"name": "HSE06, without phonons or spin–orbit coupling, but for the values that name the coupling", "program": "dft"}, "values": {"band_gap_eV": 4.92, "gap_type": "direct", "valence_top_at": "Γ", "conduction_bottom_at": "Γ", "least_direct_gap_eV": 4.92, "band_gap_with_spin_orbit_eV": 4.91}, "measured": ["Measured on ScNbO4 (monoclinic wolframite-type, P2/c): band gap 4.8 eV (powder, UV-vis diffuse reflectance).", "Measured on ScNbO4 (P2/c): optical gap 4.8 eV (from a fit with excitons, not a Tauc plot, at room temperature, by diffuse reflectance, on a powder)."], "structure": {"cell": {"a": 5.104, "b": 4.813, "c": 5.705}, "sites": [["Sc", "2a", 0, 0, 0], ["Nb", "2b", 0.5, 0, 0.3667], ["O", "4c", 0.189, 0.2115, 0.2853], ["O", "4c", 0.337, 0.7397, 0.5658]], "relaxed_in": "r²SCAN", "starting_structure": "a calculated one from the Alexandria database"}, "ground_state": {"method": "r²SCAN", "program": "dft", "energy_above_hull_meV_per_atom": 14, "band_gap_eV": 3.82, "magnetic_order": "none"}, "notes_on_the_results": {"notes": ["The gap with spin–orbit coupling is HSE06's, less the 0.01 eV that the coupling takes from the gap in r²SCAN on this structure.", "The remaining notes are on the crystal's structure and ground state.", "The crystal lies 14 meV per atom above another structure of this formula, one from the Materials Project in space group P2/c."], "on_the_method": {"known_error": "In our tests on 35 oxides of early transition metals to which it gave over 4 eV, HSE06's gap was always wider than the measured one, mostly an edge of absorption, by 1.0 eV on average."}}, "run_times": {"this_property": ["HSE06 single point with band energies (12 atoms, 36 k-points, bands at 2 k-points): 13 s on 16 vCPUs (AMD EPYC).", "r²SCAN+SOC single point with band energies (12 atoms, 72 k-points, with a search for the band edges over many further k-points): 24 s on 16 vCPUs (AMD EPYC).", "Together these used 9.9 vCPU-minutes.", "Of these, the runs added for a study of the band edges with spin–orbit coupling (methods run: r²SCAN+SOC) used 6.4 vCPU-minutes.", "A calculation may also rest on runs that weren't added for it."]}}